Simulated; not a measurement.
{"formula": "CsK3Au2H6", "space_group": "P-3m1", "property": "spin–orbit splittings at the band edges", "method": {"name": "r²SCAN with spin–orbit coupling", "program": "dft", "known_error": "In our tests on 11 semiconductors with no atom heavier than tellurium, r²SCAN's split-off energies were typically 5% under the measured ones (in Carrier and Wei, arXiv:cond-mat/0403409), while its gaps are usually too narrow, and its spin splittings have had only one test against measurement (Sakano et al., arXiv:1205.3005)."}, "notes": ["The bands, and so the gap, were made self-consistent with spin–orbit coupling, with no atom moved.", "The crystal has an inversion, which with time reversal keeps every level twofold, so no band's spins are split.", "The remaining notes are on the crystal's structure and ground state.", "The gap in r²SCAN is typically 20 to 30% too narrow, by our tests."], "values": {"r²SCAN_gap_without_the_coupling_eV": 1.67, "r²SCAN_gap_with_the_coupling_eV": 1.65, "valence_top_at": "Γ", "conduction_bottom_at": "Γ", "valence_spin_splitting_meV": 0, "valence_spin_splitting_coefficient_α_eV_Å": 0, "conduction_spin_splitting_meV": 0, "conduction_spin_splitting_coefficient_α_eV_Å": 0}, "structure": {"cell": {"a": 6.209, "c": 8.476}, "sites": [["Cs", "1a", 0, 0, 0], ["K", "1b", 0, 0, 0.5], ["K", "2d", "1/3", "2/3", 0.327], ["Au", "2d", "1/3", "2/3", 0.7147], ["H", "6i", 0.1747, 0.8253, 0.7153]], "relaxed_in": "r²SCAN", "starting_structure": "a calculated one from the Alexandria database"}, "ground_state": {"method": "r²SCAN", "program": "dft", "energy_above_hull_meV_per_atom": 60, "magnetic_order": "none"}, "notes_on_the_results": {"notes": ["Without the coupling, neither edge is a threefold level that lies clear of the other bands, so no split-off energy is given."]}, "run_times": {"this_property": ["r²SCAN+SOC single point with band energies (12 atoms, 36 k-points, with a search for the band edges over many further k-points): 8 s on 16 vCPUs (Intel Xeon)."]}}